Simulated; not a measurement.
{"material": "Pm-3m YZn(111) on Fm-3m NdSe(100)", "family": "joints between two conductors", "design": {"substrate": "NdSe", "film": "YZn", "fit": 1}, "method": "One abrupt interface between two stoichiometric slabs in vacuum, at 0 K, with the film strained to the substrate. Indices are on the axes of each space group's standard setting. Each crystal was relaxed beforehand in r²SCAN+rVV10 in VASP. The learned potential PET-MAD ranked its faces and endings, and with D3 chose the arrangement, and but for magnetic metals and some other magnets set the film's thinning and inner displacements and each slab's far face, which DFT holds as they are. r²SCAN+rVV10 in our DFT code (PAW, 480 eV, dipole correction) relaxed up to 6 Å on each side of the interface, and the same atoms of each slab alone, for up to three pairs of endings. The values are those of the pair with the highest work of separation less the cost of its two cuts, which is the potential's less what the bare slabs gain in DFT.", "check_against_measurements": {"summary": "The works were compared with published values for 30 pairs. The 6 pairs of solid elements, whose values rest on estimated surface energies, were 0.27 J/m² off (root mean square), but the 24 of a metal on a carbide, nitride or boride, mostly measured as liquid drops and then raised by 28% (the median by which the solid metals' calculated surface energies exceed their liquids' measured surface tensions), were 1.3 J/m² too high on average, and their differences hardly beat predicting none (1.15 against 1.26 J/m²). The work functions of 41 faces, nearly all of elements, were 0.31 eV off, and 0.11 eV too low on average. Works between other compounds, and the distance, are unchecked. About a fifth of the library was added after this comparison: most of its magnets, ordered alloys and semimetals, every crystal of over 24 atoms, and those with Pr, Nd or a noble gas.", "properties": {"work of separation": {"bar": "missed, with an error in a change of 1.18 J/m², against a bar of 0.45 and 1.44 for predicting no change", "least_change_taken_as_resolved": "1.45 J/m²"}, "contact potential": {"bar": "missed, with an error in a change of 0.41 eV, against a bar of 0.30 and 0.82 for predicting no change", "least_change_taken_as_resolved": "0.45 eV"}}}, "warnings": ["The 4f electrons of Nd are held in the core, as for a trivalent atom, by pslibrary's PAW files with an added f projector that was set by agreement with VASP.", "Nothing tests how far the two crystals would react in time, or whether this interface could be grown. Other faces, endings or oxygen contents can give very different values."], "substrate": {"formula": "NdSe", "space_group": "Fm-3m", "lattice_lengths_A": [5.956, 5.956, 5.956], "face": "(100)", "cells_in_the_ending": 1, "outer_planes_before_relaxing": "NdSe, NdSe at 3.0 Å", "on_the_relaxed_bare_face": "each element's outermost atom lies at a depth of 0.0 Å for Se and 0.4 Å for Nd", "bare_work_function_eV": 2.56}, "film": {"formula": "YZn", "space_group": "Pm-3m", "lattice_lengths_A": [3.553, 3.553, 3.553], "face": "(111)", "cells_in_the_ending": 1, "outer_planes_before_relaxing": "Zn, Y at 1.0 Å, Zn at 2.1 Å", "on_the_relaxed_bare_face": "each element's outermost atom lies at a depth of 0.0 Å for Zn and 0.7 Å for Y", "note": "The lattice lengths are the unstrained crystal's, and the bare levels the strained film's.", "bare_work_function_eV": 3.78}, "fit": "5 cells of YZn(111) on 6 of NdSe(100), with [1-21] along [011], in 106.4 Å² and 108 atoms; the film is strained by +0.6% and −3.2% in the plane and +1.1% along its normal", "values": {"work_of_separation_J_per_m2": 1.46, "shortest_distance_across_A": 2.62, "contact_potential_eV": 1.22}, "standard_errors": {}, "definitions": {"work_of_separation_J_per_m2": "The energy to part the interface into two relaxed slabs, with the film still strained.", "shortest_distance_across_A": "The shortest distance between an atom of the substrate and one of the film.", "contact_potential_eV": "The film's work function less the substrate's, on the bare faces that join."}, "search": ["the learned potential PET-MAD, with D3's dispersion, relaxed 32 placings of 2 pairs of endings, and has a work of separation of 1.35 J/m² for this one", "NdSe ends, before relaxing and in one cell of its face, in NdSe, NdSe at 3.0 Å", "YZn ends, before relaxing and in one cell of its face, in Zn, Y at 1.0 Å, Zn at 2.1 Å", "the potential has no spin, and was given La in place of Nd"], "other_endings": ["in the same DFT with YZn ending in Y, Zn at 1.0 Å, Y at 2.1 Å, which ranks 0.10 J/m² behind: contact potential −0.06 eV and work of separation 1.37 J/m², with a bare work function of 2.50 eV for YZn and Y–Se nearest across (its joined cell's furthest atom, of Y, moved 0.51 Å)"], "bonding": "shortest distance across 2.62 Å (Zn–Se, the film's atom first); contacts within 1.17 times their covalent radii and 0.7 Å of both atoms' shortest: Zn–Se 2.8 per nm² at 2.62–2.70 Å, Zn–Nd 9.4 per nm² at 2.93–3.62 Å, Y–Se 2.8 per nm² at 2.96–3.21 Å, Y–Nd 1.9 per nm² at 3.70–3.93 Å", "structure": {"cell_A": [[-8.423, 0.0, 0.0], [-4.212, -12.635, 0.0], [0.0, 0.0, 35.84]], "symbols": "Nd Se Nd Se Nd Se Nd Se Nd Se Nd Se Nd Se Nd Se Nd Se Nd Se Nd Se Nd Se Nd Se Nd Se Nd Se Nd Se Nd Se Nd Se Nd Se Nd Se Nd Se Nd Se Nd Se Nd Se Y Zn Y Zn Y Zn Y Zn Y Zn Y Zn Y Zn Y Zn Y Zn Y Zn Y Zn Y Zn Y Zn Y Zn Y Zn Y Zn Y Zn Y Zn Y Zn Y Zn Y Zn Y Zn Y Zn Y Zn Y Zn Y Zn Y Zn Y Zn Y Zn Y Zn", "substrate_atoms": 48, "positions_from_the_learned_potential_A": [[-6.32, -6.31, 6.89], [-8.42, -8.42, 6.57], [-8.42, -8.42, 9.77], [-6.32, -6.31, 9.81], [-6.31, -6.33, 12.82], [-8.42, -8.42, 12.83], [-8.38, -8.5, 15.84], [-6.31, -6.37, 15.91], [-6.32, -2.1, 6.89], [-8.42, -4.2, 6.57], [-8.42, -4.21, 9.77], [-6.32, -2.1, 9.81], [-6.33, -2.11, 12.81], [-8.42, -4.22, 12.95], [-8.38, -4.28, 16.27], [-6.4, -2.11, 15.86], [-2.11, -6.31, 6.89], [-4.21, -8.42, 6.57], [-4.21, -8.42, 9.77], [-2.11, -6.31, 9.81], [-2.11, -6.31, 12.82], [-4.21, -8.42, 12.87], [-4.16, -8.34, 15.93], [-2.11, -6.22, 15.92], [-2.11, -2.1, 6.89], [-4.21, -4.2, 6.57], [-4.21, -4.21, 9.77], [-2.11, -2.1, 9.81], [-2.09, -2.11, 12.76], [-4.22, -4.21, 12.82], [-4.22, -4.12, 15.82], [-2.02, -2.08, 15.72], [-6.32, -10.52, 6.89], [-8.42, -12.63, 6.57], [-8.42, -12.63, 9.77], [-6.32, -10.53, 9.81], [-6.32, -10.54, 12.81], [-4.22, -0.0, 12.81], [-4.24, -0.06, 15.81], [-6.31, -10.62, 15.9], [-10.53, -10.52, 6.89], [-4.21, -12.63, 6.57], [-4.21, -12.63, 9.77], [-10.53, -10.53, 9.81], [-10.53, -10.52, 12.81], [-12.63, -12.63, 12.94], [-12.59, -12.58, 16.36], [-10.53, -10.5, 15.86], [-8.06, -9.81, 29.27], [-10.87, -9.81, 28.33], [-9.48, -12.33, 27.28], [-8.09, -9.81, 26.26], [-10.91, -9.81, 25.18], [-9.51, -12.33, 24.18], [-8.1, -9.81, 23.14], [-10.91, -9.79, 22.07], [-9.56, -12.35, 21.21], [-8.04, -9.68, 19.98], [-10.78, -9.89, 18.83], [-9.67, -12.45, 18.47], [-12.28, -12.33, 29.27], [-6.66, -12.34, 28.33], [-1.06, -2.23, 27.28], [-12.3, -12.33, 26.26], [-6.69, -12.34, 25.18], [-1.09, -2.23, 24.18], [-12.34, -12.35, 23.12], [-6.72, -12.34, 22.16], [-1.14, -2.24, 21.05], [-12.3, -12.3, 19.77], [-6.83, -12.21, 19.15], [-1.47, -2.22, 18.27], [-8.06, -4.75, 29.27], [-2.44, -4.75, 28.33], [-9.48, -7.28, 27.28], [-8.09, -4.75, 26.26], [-2.48, -4.75, 25.18], [-9.51, -7.28, 24.18], [-8.13, -4.75, 23.12], [-2.52, -4.75, 22.13], [-9.52, -7.26, 21.14], [-8.11, -4.78, 19.76], [-2.63, -4.89, 19.06], [-9.56, -7.27, 18.34], [-3.85, -2.22, 29.27], [-6.66, -2.23, 28.33], [-5.27, -4.75, 27.28], [-3.88, -2.22, 26.26], [-6.69, -2.23, 25.18], [-5.3, -4.75, 24.18], [-3.91, -2.23, 23.1], [-6.77, -2.23, 22.09], [-5.35, -4.75, 21.17], [-3.91, -2.22, 19.63], [-6.77, -2.23, 18.85], [-5.51, -4.69, 18.41], [-3.85, -7.28, 29.27], [-6.66, -7.28, 28.33], [-5.27, -9.81, 27.28], [-3.88, -7.28, 26.26], [-6.69, -7.28, 25.18], [-5.3, -9.81, 24.18], [-3.9, -7.28, 23.13], [-6.71, -7.3, 22.07], [-5.26, -9.82, 21.14], [-3.84, -7.42, 19.88], [-6.65, -7.24, 18.89], [-5.29, -9.83, 18.35]], "relaxed_positions_A": [[-6.32, -6.31, 6.89], [-8.42, -8.42, 6.57], [-8.42, -8.42, 9.77], [-6.32, -6.31, 9.81], [-6.32, -6.31, 12.77], [-8.42, -8.4, 12.73], [-8.4, -8.49, 15.67], [-6.33, -6.37, 15.79], [-6.32, -2.1, 6.89], [-8.42, -4.2, 6.57], [-8.42, -4.21, 9.77], [-6.32, -2.1, 9.81], [-6.32, -2.1, 12.73], [-8.42, -4.21, 12.87], [-8.34, -4.25, 16.05], [-6.36, -2.09, 15.67], [-2.11, -6.31, 6.89], [-4.21, -8.42, 6.57], [-4.21, -8.42, 9.77], [-2.11, -6.31, 9.81], [-2.11, -6.3, 12.76], [-4.21, -8.41, 12.79], [-4.15, -8.32, 15.81], [-2.11, -6.19, 15.79], [-2.11, -2.1, 6.89], [-4.21, -4.2, 6.57], [-4.21, -4.21, 9.77], [-2.11, -2.1, 9.81], [-2.1, -2.1, 12.71], [-4.21, -4.21, 12.69], [-4.25, -4.11, 15.6], [-2.08, -2.06, 15.71], [-6.32, -10.52, 6.89], [-8.42, -12.63, 6.57], [-8.42, -12.63, 9.77], [-6.32, -10.53, 9.81], [-6.32, -10.52, 12.76], [-4.21, 0.01, 12.69], [-4.27, -0.0, 15.6], [-6.31, -10.59, 15.79], [-10.53, -10.52, 6.89], [-4.21, -12.63, 6.57], [-4.21, -12.63, 9.77], [-10.53, -10.53, 9.81], [-10.53, -10.5, 12.74], [-12.64, -12.62, 12.88], [-12.55, -12.58, 16.12], [-10.54, -10.46, 15.7], [-8.03, -9.83, 29.12], [-10.84, -9.84, 28.18], [-9.45, -12.36, 27.14], [-8.06, -9.83, 26.11], [-10.87, -9.84, 25.03], [-9.48, -12.36, 24.03], [-8.08, -9.83, 23.05], [-10.88, -9.78, 21.97], [-9.61, -12.36, 21.07], [-8.08, -9.83, 20.03], [-10.74, -9.86, 18.66], [-9.65, -12.41, 18.27], [-12.24, -12.36, 29.12], [-6.62, -12.36, 28.18], [-1.03, -2.26, 27.14], [-12.27, -12.36, 26.11], [-6.66, -12.36, 25.03], [-1.06, -2.26, 24.03], [-12.33, -12.37, 23.0], [-6.76, -12.36, 21.98], [-1.03, -2.24, 20.96], [-12.27, -12.35, 19.47], [-6.86, -12.26, 18.93], [-1.17, -2.19, 18.16], [-8.03, -4.78, 29.12], [-2.41, -4.78, 28.18], [-9.45, -7.31, 27.14], [-8.06, -4.78, 26.11], [-2.45, -4.78, 25.03], [-9.48, -7.31, 24.03], [-8.11, -4.8, 22.99], [-2.55, -4.75, 21.99], [-9.54, -7.22, 20.99], [-8.09, -4.8, 19.49], [-2.67, -4.77, 18.89], [-9.63, -7.2, 18.13], [-3.82, -2.25, 29.12], [-6.62, -2.26, 28.18], [-5.24, -4.78, 27.14], [-3.84, -2.25, 26.11], [-6.66, -2.26, 25.03], [-5.27, -4.78, 24.03], [-3.87, -2.26, 22.99], [-6.71, -2.29, 22.01], [-5.37, -4.86, 21.0], [-3.84, -2.18, 19.83], [-6.58, -2.27, 18.62], [-5.53, -4.87, 18.16], [-3.82, -7.31, 29.12], [-6.62, -7.31, 28.18], [-5.24, -9.84, 27.14], [-3.84, -7.31, 26.11], [-6.66, -7.31, 25.03], [-5.27, -9.84, 24.03], [-3.9, -7.3, 23.0], [-6.74, -7.38, 21.97], [-5.23, -9.89, 21.01], [-3.85, -7.38, 19.66], [-6.76, -7.4, 18.81], [-5.22, -9.92, 18.17]], "largest_force_eV_per_A": 0.053}, "run_times": ["structure search with the learned potential PET-MAD and D3 (108 atoms): 157 s on 16 vCPUs (AMD EPYC).", "r²SCAN+rVV10 relaxation of a slab in our DFT code, 5 runs (48 to 108 atoms): 50 to 416 s each on 16 vCPUs (Intel Xeon).", "r²SCAN+rVV10 single point of a slab in our DFT code, 5 runs (48 to 108 atoms): 43 to 427 s each on 16 vCPUs (Intel Xeon)."]}